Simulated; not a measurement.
{"formula": "LaSb3Te6", "space_group": "P2_1/m", "property": "point defect", "of": {"defect": "N on Te's site", "site": ["Te", "2e", 0.6013, 0.25, 0.9208]}, "method": {"name": "r²SCAN+rVV10 supercell at one k-point, searched from several starting structures in PBEsol, corrected for its size, and set against HSE06's band edges", "program": "VASP 6.6.1, with our DFT code for the band edges and the permittivity, and pydefect 0.10.1 for the correction", "known_error": "Twenty-four acceptors' levels were 0.26 eV from measured ones on average, and mostly too deep; formation energies were 0.5 eV off for Schottky and Frenkel pairs, nearly all in halides, and a like calculation of neutral oxygen vacancies was 0.8 eV off."}, "notes": ["Charges from +1 to −1 were calculated, in a supercell of 60 atoms whose images lie 12.9 Å apart. There, at one mean-value k-point, away from Γ, VASP relaxed twelve defect structures with PBEsol, and then, with r²SCAN+rVV10, the best at each charge that the defect held. A relaxation stops, often at its first step in the second functional, once it is predicted to gain under 4 meV more in the first or 8 meV in the second, and that gain is counted. One that runs out of steps may have up to 50 meV left. The size correction (after Kumagai and Oba) uses a static permittivity of 23 to 55 by axis. Of three sites it is on the one that is lowest at a charge of −1, by 0.50 and 0.59 eV in PBEsol. Its other charges were started only there, and on another site its levels may differ. Of the six sites that Te has, only three were calculated.", "N₂ is taken as no richer than at 1000 K and 1 bar, and all else is at 0 K.", "Only the nearest neighbours are listed, so longer bonds may be left out.", "The remaining notes are on the crystal's structure and ground state.", "Without spin–orbit coupling, a narrow gap in r²SCAN+rVV10 of a compound of Sb, Te, Hg or Tl can be too wide as well as too narrow.", "With spin–orbit coupling a gap in r²SCAN+rVV10 is usually too narrow, so it needn't be nearer the real one than the gap without."], "caution": "Some of these results are doubtful; see the notes after them.", "structure": {"cell": {"a": 13.04, "b": 4.298, "c": 13.028, "beta": 109.71}, "sites": [["La", "2e", 0.1941, 0.25, 0.0425], ["Sb", "2e", 0.3466, 0.25, 0.4537], ["Sb", "2e", 0.6073, 0.25, 0.1432], ["Sb", "2e", 0.9508, 0.25, 0.6917], ["Te", "2e", 0.1286, 0.25, 0.476], ["Te", "2e", 0.2346, 0.25, 0.798], ["Te", "2e", 0.5659, 0.25, 0.3867], ["Te", "2e", 0.6013, 0.25, 0.9208], ["Te", "2e", 0.756, 0.25, 0.7456], ["Te", "2e", 0.9743, 0.25, 0.1141]], "relaxed_in": "r²SCAN+rVV10", "starting_structure": "a guess, made by putting other elements into a known structure and scaling its cell"}, "values": {"host_band_gap_eV": 0.83, "stable_charges": [0, -1], "transition_levels": [{"charges": "0/-1", "above_valence_band_eV": 0.01, "below_conduction_band_eV": 0.83, "kind": "shallow acceptor"}], "formation_energy_with_fermi_level_at_valence_band_top_eV": {"0": 2.27, "-1": 2.27}, "formation_energy_with_fermi_level_in_mid_gap_eV": 1.86, "growth_for_these_energies": {"favours_the_defect": "most", "chemical_potentials_from_elements_at_0_K_eV": {"N": -1.03, "Te": -0.2}, "in_equilibrium_with": ["the phases into which the crystal would decompose, in its place", "N₂ gas at 1000 K and 1 bar", "solid Sb₈Te₉", "solid Sb₂Te₃ from the Materials Project"]}}, "ground_state": {"method": "r²SCAN+rVV10", "program": "our DFT code", "energy_above_hull_meV_per_atom": 33, "magnetic_order": "none"}, "notes_on_the_results": {"notes": ["Aligned by the mean electrostatic potential, HSE06's valence-band top lies 0.13 eV below r²SCAN+rVV10's, and its conduction-band bottom 0.11 eV above r²SCAN+rVV10's, whose gap is 0.59 eV with the supercell's settings. These values leave out spin–orbit coupling, which narrows the ground state's gap by 0.18 eV. Unless it is said below, a deep level stays put while those edges move, so its depth changes by that edge's shift.", "The level (0/−1) is shallow: no deeper state of its hole was found by a search that began in PBEsol, and a hydrogen-like model with a calculated band mass of 0.64 free-electron masses binds it by under 0.01 eV.", "At a charge of −1, it has 1 Sb at 2.01 Å and 2 La at 2.30 Å, where Te had 3 Sb at 2.87 to 3.34 Å and 2 La at 3.33 Å (of which 2 Sb are now 4.37 Å away), and lies 1.3 Å off the site, and one Sb atom has moved 1.1 Å towards the defect's site.", "These energies put the crystal 33 meV per atom above its competing phases of other formulas, so it is taken as level with them, which narrows the chemical potentials' range or fixes them.", "With the Fermi level at the valence-band top, the formation energy is 3.21 eV at a charge of +1. By these runs that charge is never stable, and in a larger cell the defect may not keep it.", "The remaining notes are on the crystal's structure and ground state.", "The ground state's band edges weren't searched for again with spin–orbit coupling, so its gap with that may be too wide."]}, "run_times": {"this_property": ["Our DFT code, r²SCAN single point (20 atoms, 18 k-points): 24 s on 4 vCPUs (AMD EPYC).", "Our DFT code, r²SCAN single point (20 atoms, 56 k-points): 14 s on 16 vCPUs (AMD EPYC).", "Our DFT code, r²SCAN single point with band energies, 5 runs (20 atoms): from 13 s (36 k-points, bands at 4 k-points) to 44 s (40 k-points, bands at 86 k-points) on 16 vCPUs, summing to 2.1 min.", "Our DFT code, HSE06 single point with band energies (20 atoms, 18 k-points, bands at 3 k-points): 3.8 min on 32 vCPUs (Intel Xeon).", "Our DFT code, r²SCAN DFPT Γ-point phonons, permittivity and Born charges with their ground state (20 atoms, 56 k-points, 312-point k-mesh for the density and further k-points of its own for the field's response): 5.5 min on 32 vCPUs (AMD EPYC).", "pydefect, finite-size charge corrections, 11 runs: 2 to 3 s each on 4 vCPUs (AMD EPYC), summing to 27 s.", "Its runs, timed or not, include those on the perfect crystal, and any on an element, but not those behind its hull of competing phases."]}}